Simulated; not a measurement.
{"formula": "La2MgN", "space_group": "R3m", "property": "magnetic moments under pressure", "method": {"name": "r²SCAN+rVV10, from cells of slightly less and more volume with the shape and atoms relaxed, at 0 K", "program": "dft", "known_error": "In our tests of r²SCAN on three strongly magnetic metals, the net moment's fall with pressure was within 12% of the measured one in two of them, but three times too small in YFe₂, and in 29 crystals whose d ln m/d ln V was 1 or more, another meta-GGA found no magnetic order in half, and typically differed by a factor of two in the rest."}, "notes": ["The remaining notes are on the crystal's structure and ground state.", "r²SCAN+rVV10 can give a metal moments that are too large, or that the real one lacks, and can choose the wrong order."], "caution": "The crystal's structure or ground state is in some doubt; see the notes after the results.", "values": {"log_moment_slope_with_log_volume": 1.54, "hydrostatic_bulk_modulus_GPa": 44.3}, "structure": {"cell": {"a": 3.665, "c": 26.881}, "sites": [["La", "3a", 0, 0, 0], ["La", "3a", 0, 0, 0.2266], ["Mg", "3a", 0, 0, 0.4469], ["N", "3a", 0, 0, 0.6146]], "relaxed_in": "r²SCAN+rVV10", "starting_structure": "a calculated one from the Alexandria database"}, "ground_state": {"method": "r²SCAN+rVV10", "program": "dft", "energy_above_hull_meV_per_atom": 103, "magnetic_order": "ferromagnetic", "kind_of_order_is_decided_in_this_method": false}, "notes_on_the_results": {"notes": ["With 2% less and more volume (steps of 0.02 in ln V), and the shape and atoms relaxed, in the same magnetic order, the pressure changes by +0.92 and −0.85 GPa, which is a bulk modulus of 44.3 GPa. Each 1% of volume changes a by 0.33% and c by 0.35%.", "The integral of the spin density's size, which is 0.30 μB per atom, changes by −2.92% when squeezed and by +3.23% when stretched, so d ln m/d ln V is 1.54. The net moment changes by −0.012 and +0.016 μB per formula unit.", "The remaining notes are on the crystal's structure and ground state.", "The magnetic order is undecided, since no order with opposed spins was tried."]}, "run_times": {"this_property": ["r²SCAN+rVV10 relaxation in a fixed cell, 5 runs (4 atoms, 2,700 k-points, spin-polarised): from 59 s (1 step) to 1.8 min (4 steps) on 16 vCPUs (Intel Xeon), summing to 6.6 min."]}}